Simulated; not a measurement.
{"formula": "Ba6AuSe2I3", "space_group": "C2/m", "property": "Bader charges", "method": {"name": "r²SCAN+rVV10, with Bader's analysis of the density", "program": "our DFT code", "known_error": "In our tests on over 100 crystals, our DFT code's and VASP's mean charges of an element differed by 0.01 e in the median, and by about 0.3 e at most, in perchlorates, where our DFT code's match a calculation with all the electrons."}, "notes": ["A Bader charge is not an oxidation state: in a salt it's usually smaller, and in an alloy it also counts how the atoms share the space.", "Our own script averages the atoms' charges, and gives any maximum of the density on a bond between two like atoms of a non-metal or metalloid to those atoms.", "Electrons between the atoms, as in an electride, count as an atom's unless the density has a maximum there.", "The values leave out spin–orbit coupling.", "The remaining notes are on the crystal's structure and ground state.", "r²SCAN+rVV10 can give a metal moments that are too large, or that the real one lacks, and can choose the wrong order."], "structure": {"cell": {"a": 8.275, "b": 14.325, "c": 8.555, "beta": 108.8}, "sites": [["Ba", "4i", 0.258, 0, 0.7845], ["Ba", "8j", 0.2362, 0.165, 0.2136], ["Au", "2a", 0, 0, 0], ["Se", "4g", 0, 0.3338, 0], ["I", "2d", 0, 0.5, 0.5], ["I", "4h", 0, 0.1699, 0.5]], "relaxed_in": "r²SCAN+rVV10", "starting_structure": "a calculated one from the Alexandria database"}, "values": {"mean_charges_e": {"Ba": 1.3, "Au": -2.03, "Se": -1.52, "I": -0.9}, "mean_basin_volumes_Å3": {"Ba": 30.5, "Au": 51.3, "Se": 43.2, "I": 53.0}}, "ground_state": {"method": "r²SCAN+rVV10", "program": "our DFT code", "energy_above_hull_meV_per_atom": 16, "magnetic_order": "antiferromagnetic"}, "run_times": {"this_property": ["Our DFT code, r²SCAN+rVV10 single point with Bader charges (24 atoms, 108 k-points, spin-polarised): 4.9 min on 16 vCPUs (Intel Xeon)."]}}